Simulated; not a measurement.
{"formula": "Ca2MnRh4P3", "space_group": "P-4m2", "property": "magnetocrystalline anisotropy and orbital moments", "method": {"name": "r²SCAN with spin–orbit coupling, in the projected form, by second variation, summed by tetrahedra", "program": "dft", "known_error": "On 20 ferromagnetic metals in our tests, given their measured structures and orders, it had the measured easy direction for 16 and the anisotropy constant within a factor of two for 10, but another order can reverse its sign. r²SCAN has no unique form for spins that can tilt. On 60 random magnets with small cells, in the DFT code but with smearing, older PAW data and coarser k-meshes, the spin–orbit part in its multicollinear form, which we trust less, differed from the projected form's by a median of 21%, and had the other sign for 6. In the projected form, second variation came within 10% of self-consistent runs for 56 of the 58 of those that had both."}, "notes": ["In the calculated order, spins are opposed in all of the Mn–Mn pairs at 4.04 Å and in none at 5.72 Å. The real crystal's pattern can be another.", "The anisotropy is for 0 K, and includes the dipolar energy. We haven't tested the orbital moments against measurements.", "The remaining notes are on the crystal's structure and ground state.", "r²SCAN can give a metal moments that are too large, or that the real one lacks, and can choose the wrong order."], "structure": {"cell": {"a": 4.043, "c": 9.888}, "sites": [["Ca", "2g", 0, 0.5, 0.2501], ["Mn", "1a", 0, 0, 0], ["Rh", "1c", 0.5, 0.5, 0.5], ["Rh", "1d", 0, 0, 0.5], ["Rh", "2g", 0, 0.5, 0.8638], ["P", "1b", 0.5, 0.5, 0], ["P", "2g", 0, 0.5, 0.6335]], "relaxed_in": "r²SCAN", "starting_structure": "a calculated one from the Alexandria database"}, "values": {"anisotropy_constant_MJ_per_m3": 0.59, "anisotropy_energy_meV_per_magnetic_atom": 0.6, "easy_axis": "c", "direction_is_clear_of_the_k_point_error": true, "orbital_moments_μB": {"spins along c": {"Mn": 0.021}, "spins along a": {"Mn": 0.016}}}, "ground_state": {"method": "r²SCAN", "program": "dft", "energy_above_hull_meV_per_atom": 30, "magnetic_order": "antiferromagnetic"}, "notes_on_the_results": {"notes": ["Spin–orbit coupling is added to the collinear state by second variation. In r²SCAN the spin moments within atomic spheres are Mn ±3.56 μB.", "The easy axis is c. Spins at right angles to it, along a, cost 0.60 meV per magnetic atom more, so K = 0.59 MJ/m³, to within about 0.01 from the k-points and how they are summed.", "In meV per magnetic atom, the energy along a less that along c is made of +0.56 from spin–orbit coupling in second variation with smearing, +0.03 from removing the smearing and +0.01 from the dipolar fields between the atoms (without a sample's shape). Half the change in each element's spin–orbit energy is Ca +0.00, Mn +0.15, Rh +0.46, P −0.02. That splits what two elements cause together equally between them, and would add up to the first part if second order were exact.", "Orbital moments are means over a site's atoms, projected on orthogonalised (Löwdin) atomic orbitals, in second variation, and positive where parallel to the atom's spin.", "The dipolar part is summed over the spin density of the run without spin–orbit coupling. It leaves out each atom's field on itself, taking an atom to be all the points that lie nearest to it.", "In its projected form, r²SCAN sees the spin density only along the direction that is being tested, so a tilt of the spins away from that direction has no exchange field.", "The finest k-mesh has 1,176 points. The directions' energies are summed on it by tetrahedra, which have no smearing but converge more slowly with the k-mesh. The density, the spin and orbital moments and the elements' shares have a Gaussian smearing of 0.1 eV. The PAW data and the cutoff, of 528 eV, are the defaults of the DFT code."]}, "run_times": {"this_property": ["r²SCAN single point (20 atoms, 147 k-points, spin-polarised): 29 s on 8 vCPUs (Intel Xeon).", "NumPy and SciPy, dipolar sum over the spin density: 10 s on 8 vCPUs (Intel Xeon).", "r²SCAN single point with force-theorem magnetic anisotropy, continued from the converged state (20 atoms, 147 k-points, 1,176-point k-mesh for the non-self-consistent bands, spin-polarised): 5.7 min on 8 vCPUs (Intel Xeon).", "Together these used 51 vCPU-minutes."]}}